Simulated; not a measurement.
{"material": "amorphous Ta₈₈Zr₁₂ oxide", "nominal_atomic_percent": {"O": 70.93, "Ta": 25.58, "Zr": 3.49}, "how_its_cells_were_made": "The learned potential PET-MAD-S 1.6 cooled 6 melts of about 102 atoms (starting temperature 4200 to 4500 K) at 91 to 98 K/ps, with its pressure corrected to DFT's, to 45% of their starting temperature, and then to 300 K in a few ps. VASP, in r²SCAN+rVV10 without spin, then relaxed each glass's atoms and volume at 0 K. Springs kept the hot anions from pairing. So fast a quench leaves more disorder than a real glass has, and the composition may really crystallise or unmix.", "cell": "Number 4 of 6. One cell's values scatter about the glass's.", "atoms_in_the_cell": {"O": 71, "Ta": 26, "Zr": 3}, "structure": {"method": "A learned potential's quench, last relaxed in r²SCAN+rVV10 by our DFT code.", "cubic_cell_side_angstrom": 10.908, "positions_angstrom": {"O": [[6.16, 7.6, 9.98], [8.34, 8.5, 8.46], [4.33, 0.37, 1.89], [4.62, 10.33, 6.76], [1.9, 3.33, 7.89], [0.8, 3.37, 5.24], [0.29, 1.14, 6.94], [0.85, 7.11, 1.18], [10.02, 2.92, 8.37], [0.16, 4.03, 2.2], [2.53, 9.14, 5.39], [4.34, 3.72, 8.96], [8.94, 5.7, 0.04], [6.87, 2.4, 1.14], [2.15, 5.63, 3.57], [0.84, 9.3, 7.34], [3.22, 3.93, 5.69], [8.44, 10.77, 10.29], [9.12, 10.9, 7.17], [3.14, 0.44, 8.89], [2.12, 8.45, 9.87], [2.51, 1.07, 6.49], [9.25, 8.01, 6.04], [7.11, 10.54, 5.56], [10.13, 1.9, 3.49], [1.9, 2.46, 10.15], [7.34, 3.97, 9.59], [10.88, 1.44, 1.04], [4.26, 1.54, 4.29], [0.64, 4.62, 10.05], [6.1, 8.12, 1.93], [8.04, 8.63, 3.98], [8.28, 8.38, 0.35], [0.29, 0.51, 9.43], [6.65, 1.61, 4.02], [6.3, 7.9, 6.54], [1.73, 0.58, 4.18], [9.51, 3.36, 0.01], [2.31, 5.68, 8.21], [10.71, 9.02, 10.76], [5.31, 1.74, 6.98], [6.04, 4.65, 6.94], [4.22, 6.08, 2.06], [3.95, 8.49, 0.75], [8.45, 4.12, 2.56], [5.72, 1.72, 9.51], [8.34, 5.85, 7.82], [1.62, 6.67, 6.03], [0.36, 7.94, 4.01], [5.47, 10.11, 10.18], [1.26, 10.26, 1.4], [4.91, 9.75, 4.28], [2.45, 4.25, 0.75], [6.61, 10.51, 2.21], [7.62, 2.22, 7.59], [2.36, 2.9, 3.1], [2.83, 8.59, 2.79], [7.87, 6.0, 4.86], [3.84, 5.91, 10.31], [4.06, 7.14, 4.85], [4.82, 3.41, 2.46], [10.54, 10.31, 4.83], [10.32, 5.49, 4.44], [6.71, 10.21, 8.1], [9.43, 10.26, 1.94], [6.41, 5.36, 0.81], [10.8, 5.11, 7.32], [3.5, 7.96, 7.62], [10.62, 6.88, 9.42], [9.06, 3.12, 5.49], [9.28, 7.34, 2.3]], "Ta": [[3.23, 4.51, 2.42], [4.73, 9.5, 2.4], [5.03, 0.23, 8.67], [9.98, 7.26, 0.34], [8.13, 9.44, 6.75], [7.12, 6.12, 6.52], [9.35, 1.96, 6.96], [9.85, 3.73, 3.8], [2.56, 2.36, 4.9], [1.47, 4.78, 6.46], [1.16, 10.49, 5.89], [2.19, 7.4, 4.24], [1.94, 8.62, 0.81], [10.19, 10.82, 10.89], [1.63, 1.49, 8.42], [4.38, 8.48, 6.14], [7.76, 4.05, 0.74], [9.51, 7.21, 4.29], [0.45, 3.26, 0.55], [5.1, 6.76, 0.46], [2.71, 4.4, 9.58], [6.15, 3.23, 8.33], [7.89, 9.08, 2.22], [7.19, 9.21, 9.77], [5.53, 0.64, 5.45], [5.67, 1.71, 2.46]], "Zr": [[9.68, 4.87, 9.05], [1.44, 7.61, 8.22], [0.13, 0.27, 3.01]]}}, "density": {"method": "The volume that VASP's r²SCAN+rVV10 gave after the learned potential's quench.", "known_error": "It was 4% from the measured density (root mean square) in 45 oxide glasses and dense films.", "g_per_cm3": 7.82}, "thermal_conductivity": {"method": "Calculated by the harmonic theory of Allen and Feldman, in r²SCAN+rVV10 without spin, by our plane-wave PAW DFT code. That relaxed the cell's atoms again at its volume, to 0.003 eV/Å, and found its force constants by perturbation theory, at 500 eV and Γ. They were interpolated to 4×4×4 wavevectors, with the long-ranged forces of the Born charges. A mode's diffusivity sums its couplings to the others by the heat flux, and we gave that sum's delta function a Gaussian's standard deviation of 1.1 meV, which is four spacings of the lower half of the modes. The modes have Bose–Einstein statistics, and the structure is frozen at every temperature. Anharmonicity, the long free paths of sound waves, any electrons' heat and a film's interfaces are left out.", "known_error": "It usually reads low, and it failed its check on films. For about 55 bulk oxide glasses at room temperature, it gave a median 0.8 of the measured value, and 0.65 to 1.1 for eight in ten. About a quarter of those were measured as diffusivities, which we multiplied by our own heat capacities. For 19 oxide and nitride films the median was 0.8 too, but that range was 0.5 to 1.6, and it predicted the changes between one laboratory's films no better than assuming none. In–Zn and In–Ga–Zn oxides read 0.45 to 0.75, and no oxide of Hf or Zr could be checked. Other temperatures are nearly unchecked, and the cold values can be much lower still, as Si₃N₄'s was at 100 K.", "at_300_k_w_per_m_k": 0.738, "along_x_y_and_z_at_300_k_w_per_m_k": [0.75, 0.75, 0.715], "by_temperature_w_per_m_k": {"100 K": 0.372, "150 K": 0.509, "200 K": 0.61, "250 K": 0.684, "300 K": 0.738, "400 K": 0.809, "500 K": 0.85, "600 K": 0.875}}, "dielectric_response": {"method": "Perturbation theory in r²SCAN+rVV10 by our DFT code, on a shifted 2×2×2 mesh, with the ions' part from the harmonic modes at Γ. One soft mode can dominate that part in a cell.", "known_error": "These weren't themselves checked against measurements. In 356 oxide cells both constants were a median 2% above those of a method in VASP, whose static constant erred by about 25% against measured oxides. That one was 1.6 to 1.8 times too high for five of nine films with much La or Zr, and only 0.4 to 0.6 of the four highest measured constants, those of Nb₂O₅, SrTa₂O₆, LaLuO₃ and a bismuth borate.", "electronic_dielectric_constant": 4.63, "static_dielectric_constant": 22.9, "mean_born_charges_e": {"O": -2.57, "Ta": 6.35, "Zr": 5.81}}, "run_times": ["r²SCAN+rVV10 relaxation, perturbation theory with a field and Allen–Feldman sums in our DFT code (100 atoms): 537 s on 16 vCPUs (AMD EPYC)."]}